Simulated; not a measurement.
{"formula": "YMg4Ga2", "space_group": "P4_2/mnm", "property": "electric field gradients and quadrupole couplings", "method": {"name": "r²SCAN", "program": "dft", "known_error": "In our tests on 74 crystals, 83 quadrupole couplings of various elements lay typically 10% from the measured ones, and within 25% four times in five, though small ones can be far off."}, "notes": ["The gradients are for atoms at rest. Vzz is the tensor's principal value of largest size. A coupling is the size of eQVzz/h, for the isotope's tabulated quadrupole moment Q (Stone, IAEA, INDC(NDS)-0833, 2021)."], "caution": "Some of these results are doubtful; see the notes after them.", "structure": {"cell": {"a": 8.351, "c": 4.316}, "sites": [["Y", "2a", 0, 0, 0], ["Mg", "8i", 0.1622, 0.597, 0], ["Ga", "4f", 0.3018, 0.3018, 0]], "relaxed_in": "r²SCAN", "starting_structure": "a calculated one from the Alexandria database"}, "values": {"sites": {"Y": {"Vzz_1e21_V_per_m2": 2.97, "asymmetry": 0.1}, "Mg": {"Vzz_1e21_V_per_m2": 0.65, "asymmetry": 0.89, "isotope": "25Mg", "quadrupole_coupling_size_MHz": 3.14, "highest_NQR_line_MHz": 0.845}, "Ga": {"Vzz_1e21_V_per_m2": 3.89, "asymmetry": 0.67, "Vzz_axis": "at right angles to c", "isotope": "69Ga", "quadrupole_coupling_size_MHz": 16.1, "highest_NQR_line_MHz": 8.62}}}, "ground_state": {"method": "r²SCAN", "program": "dft", "energy_above_hull_meV_per_atom": 46, "magnetic_order": "none"}, "notes_on_the_results": {"notes": ["By Löwdin's projections, Ga's p orbital along the axis of Vzz holds 1.15 electrons, and the two across it 1.22 each on average. These counts move charge from anions to cations, so they compare only between sites with like neighbours, and to about 0.03 electron. In our tests an imbalance of under 0.2 electron followed the gradient poorly.", "At Y and Mg, a coarser mesh of k-points may change the gradient by up to a quarter, or by 0.04 × 10²¹ V/m² where it is small.", "Where the asymmetry is near 1, Vzz's sign and axis say little.", "The remaining notes are on the crystal's structure and ground state.", "Another structure of this formula, one from Alexandria in space group Cmmm, lies 18 meV per atom below the crystal."]}, "run_times": {"this_property": ["r²SCAN single point with electric field gradients (14 atoms, 648 k-points): 9 s on 16 vCPUs (AMD EPYC).", "r²SCAN single point with electric field gradients (14 atoms, 300 k-points): 27 s on 4 vCPUs (Intel Xeon).", "r²SCAN single point (14 atoms, 300 k-points): 41 s on 4 vCPUs (Intel Xeon).", "Together these used 6.9 vCPU-minutes."]}}